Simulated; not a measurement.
{"formula": "SrY7", "space_group": "Fm-3m", "property": "relaxed structure and formation energy", "method": {"name": "r²SCAN", "program": "dft", "known_error": "On alloys and other crystals with few anions or none in our tests, it missed measured formation enthalpies by 0.05 eV per atom and volumes by 1.5% on average. Its competing phases and elements may have used any of our builds. Put on one zero, their energies agreed within 0.13 meV per atom in nine of ten, but about one magnetic run in fifty ended in another state."}, "notes": ["A learned potential took the relaxation's first steps, and DFT finished it. No distortion of lower symmetry was looked for, except any that an order of spins or orbitals brings, so the crystal may be unstable against one.", "The hull is built from a list of measured and predicted phases of these elements, in the same method. Most of those were relaxed by a learned potential and then loosely by DFT, which in a few left the potential's cell as it was.", "In our tests the cohesive energies of 22 transition metals missed by 0.4 eV per atom on average, and a compound carries its elements' errors in proportion.", "The states at the Fermi level are averaged over about 0.1 eV.", "A label such as Y1 counts that element's sites, in the structure's order.", "Our list of phases has no other structure of this formula, so none was compared.", "r²SCAN can give a metal moments that are too large, or that the real one lacks, and can choose the wrong order."], "caution": "Some of these results are doubtful; see the notes after them.", "structure": {"cell": {"a": 10.458}, "sites": [["Y", "4a", 0, 0, 0], ["Y", "24d", 0, 0.25, 0.25], ["Sr", "4b", 0.5, 0.5, 0.5]], "relaxed_in": "r²SCAN", "before_relaxation": {"source": "a guess, made by putting other elements into a known structure and scaling its cell", "space_group": "Fm-3m", "cell": {"a": 10.273}, "sites": [["Y", "4a", 0, 0, 0], ["Y", "24d", 0, 0.25, 0.25], ["Sr", "4b", 0.5, 0.5, 0.5]]}}, "values": {"formation_energy_eV_per_atom": 0.155, "energy_above_hull_meV_per_atom": 155, "cohesive_energy_eV_per_atom": 3.68, "band_gap_eV": 0.0, "states_at_fermi_level_per_eV_per_atom": 0.87, "unenhanced_sommerfeld_coefficient_mJ_per_K2_per_mol_of_atoms": 2.04, "density_g_per_cm3": 4.12, "volume_Å3_per_atom": 35.75, "magnetic_order": "antiferromagnetic", "kind_of_order_is_decided_in_this_method": true, "net_moment_μB_per_formula_unit": 0.0, "dimensions_of_bonding": 3, "is_polar": false, "nearest_neighbours_Å": {"Sr–Y": 3.7, "Y–Y": 3.7}, "neighbours": {"Y1": "12 Y at 3.70 Å [cuboctahedron]", "Y2": "10 Y at 3.70 Å and 2 Sr at 3.70 Å [cuboctahedron]", "Sr": "12 Y at 3.70 Å [cuboctahedron]"}, "lowest_mixture_of_other_formulas": [{"formula": "Y", "share_of_atoms": 0.875}, {"formula": "Sr", "share_of_atoms": 0.125}], "energy_above_that_mixture_meV_per_atom": 155}, "notes_on_the_results": {"notes": ["The formation energy is relative to fcc Sr (ferromagnetic in r²SCAN, unlike the real metal; the moments lower that metal by about 8 meV per Sr atom) and hcp Y (ferromagnetic in r²SCAN, unlike the real metal; the moments lower that metal by about 40 meV per Y atom).", "In its magnetic order, a distortion strains the crystal by up to 2.7%, which is averaged out in the structure that is given."]}, "run_times": {"relaxation_and_ground_state": ["The learned potential PET-MAD, first guess at the structure, which DFT may not use (8 atoms): 17 s on 4 vCPUs (AMD EPYC).", "r²SCAN single point, 11 runs: from 6 s (8 atoms, 5×5×5 k-mesh, light settings) to 90 s (16 atoms, 64 k-points, spin-polarised, light settings) on 4 vCPUs (AMD EPYC), summing to 4.2 min.", "r²SCAN single point, 7 runs (spin-polarised, light settings): from 12 s (8 atoms, 5×5×5 k-mesh) to 34 s (16 atoms, 64 k-points) on 16 vCPUs (AMD EPYC), summing to 2.3 min.", "r²SCAN relaxation, 9 runs (spin-polarised): from 10 s (8 atoms, 5×5×5 k-mesh, 4 steps) to 2.6 min (16 atoms, 216 k-points, 5 steps) on 16 vCPUs (AMD EPYC), summing to 8.9 min.", "r²SCAN single point with band energies (16 atoms, 216 k-points, bands at 107 k-points, spin-polarised): 2.5 min on 16 vCPUs (AMD EPYC).", "Together these used 4.0 vCPU-hours."]}}